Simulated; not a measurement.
{"formula": "V5Ni2Rh5", "space_group": "C2/m", "property": "magnetic ground state among collinear orders", "method": {"name": "r²SCAN", "program": "dft", "known_error": "On metals of V to Ni other than oxides and halides in our tests, it told rightly whether a magnet has a net moment or is an antiferromagnet in 82 of 96, made strong magnets' net moments 14% too large on average, and gave moments to 13 of 22 that have no magnetic order. Its competing phases and elements may have used any of our builds. Put on one zero, their energies agreed within 0.13 meV per atom in nine of ten, but about one magnetic run in fifty ended in another state."}, "notes": ["The moments are spins alone, and a site's is that within a sphere whose radius is about 0.4 of its atom's shortest bond.", "A label such as V2 counts that element's sites, in the structure's order.", "Plain r²SCAN's moments in the antiferromagnetic metals that we tested were about right where the measured ones are large, but 1 to 2 μB too high where those are about 2 μB or less. Plain r²SCAN also gives moments, small or large, to many metals that have no magnetic order."], "caution": "Some of these results are doubtful; see the notes after them.", "structure": {"cell": {"a": 12.159, "b": 4.191, "c": 7.239, "beta": 122.82}, "sites": [["V", "2a", 0, 0, 0], ["V", "4i", 0.0757, 0, 0.3838], ["V", "4i", 0.2394, 0, 0.1902], ["Ni", "4i", 0.1526, 0, 0.7696], ["Rh", "2d", 0, 0.5, 0.5], ["Rh", "4i", 0.3221, 0, 0.6439], ["Rh", "4i", 0.3995, 0, 0.0709]], "relaxed_in": "r²SCAN", "starting_structure": "a calculated one from the Alexandria database"}, "values": {"magnetic_order": "antiferromagnetic", "kind_of_order_is_decided_in_this_method": false, "net_moment_μB_per_formula_unit": 0.0, "site_moments_μB": {"V2": [0.09, -0.09], "V3": [0.42, -0.42]}, "list_of_orders": [{"order": "the ground state's order (spins opposed in half of the V3–V3 pairs at 3.58 Å)", "energy_meV_per_magnetic_atom": -1.3}, {"order": "spins opposed in all of the V3–V3 pairs at 3.58 Å", "energy_meV_per_magnetic_atom": -1.1}, {"order": "no moments", "energy_meV_per_magnetic_atom": 0}]}, "ground_state": {"method": "r²SCAN", "program": "dft", "energy_above_hull_meV_per_atom": 78}, "notes_on_the_results": {"notes": ["By their coarse meshes of k-points, the list's energies can be several meV off.", "The magnetic order is undecided, since the lowest states are too close to rank with confidence. The values are for one of them. Spins are opposed in half of the V3–V3 pairs at 3.58 Å and in all at 4.19 Å. The spins form alternating (111) layers, 3.0 Å apart. Only some starts reach its moments, and DFT often gives such a metal moments that the real one lacks, so this one's may not be real.", "This is the lowest state found from nine collinear starts. The list's distances and energies, per magnetic atom, are from rougher runs with fewer k-points, on the structure relaxed from parallel spins. With the two compared states relaxed and with the full k-points, this state lies 1.5 meV per magnetic atom below the state without moments. The atoms that count as magnetic here are 2/5 of the V."]}}